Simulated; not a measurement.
{"formula": "TaNiGa", "space_group": "F-43m", "property": "lattice thermal conductivity", "of": {"temperature_K": 600}, "method": {"name": "the phonons' Boltzmann equation with three-phonon, four-phonon and isotope scattering, and wave-like tunnelling between branches, on forces from r²SCAN", "program": "The DFT code, phono3py 4.13 and FourPhonon 1.3, with our own scripts for the force constants", "known_error": "In our test of r²SCAN near 300 K on 44 crystals that are bonded in three dimensions, it lay typically 13% above single crystals' measured values and 50% above polycrystals', and one in ten was off by a factor of 2."}, "notes": ["The conductivity is a mean over directions, for the perfect lattice as it is at 0 K, whether or not that survives to this temperature.", "The force constants were fitted to the forces in 78 randomly displaced supercells, with Born charges found by perturbation theory with r²SCAN.", "The strongest bonds set the cubic forces' share, which says little of a loosely held atom.", "The carriers' medians are weighted by the heat that each mode carries, and that of the free path needn't be the product of the other two. These medians follow whichever modes still carry the heat, so more scattering can raise them.", "Branches are counted from the lowest at each wavevector.", "The phonons' mesh has 4,913 wavevectors, and a listed mode's share of the heat is that of all its equivalent wavevectors together. The modes nearest Γ also stand for the longer waves that the mesh misses, so their shares, and those of the lowest frequencies, depend on the mesh.", "Tunnelling between branches is in the conductivity, and is left out of the shares of the heat and of the medians.", "The grains' walls are taken to scatter every phonon.", "The crystal is taken as perfectly ordered, and any mixing of its elements on one kind of site, as in a solid solution, would usually lower the conductivity, and greatly if their masses differ widely.", "Wavevectors q are in the reciprocal axes of the conventional cell.", "The values leave out spin–orbit coupling.", "The remaining notes are on the crystal's structure and ground state.", "In an intermetallic compound, boride, carbide or silicide of a transition metal, the gap in r²SCAN can be too wide as well as too narrow.", "With spin–orbit coupling a gap in r²SCAN is usually too narrow, so it needn't be nearer the real one than the gap without."], "structure": {"cell": {"a": 5.699}, "sites": [["Ta", "4a", 0, 0, 0], ["Ni", "4c", 0.25, 0.25, 0.25], ["Ga", "4b", 0.5, 0.5, 0.5]], "relaxed_in": "r²SCAN", "starting_structure": "a calculated one from the Alexandria database"}, "values": {"conductivity_W_per_m_K": 13, "isotopically_pure_conductivity_W_per_m_K": 13, "conductivity_in_100_nm_grains_W_per_m_K": 6.6, "frequency_below_which_heat_is_carried_in_100_nm_grains_cm-1": {"50%": 92, "90%": 159}, "percent_of_heat_by_the_lowest_three_branches_in_100_nm_grains": 90, "lattice_thermal_diffusivity_mm2_per_s": 4.9, "isochoric_heat_capacity_MJ_per_m3_K": 2.63, "heat_carriers": {"median_free_path_nm": 72, "median_speed_km_per_s": 2.9, "median_lifetime_ps": 22, "percent_of_heat_capacity_that_carries_half_the_heat": 0.87}, "frequency_below_which_heat_is_carried_cm-1": {"50%": 59, "90%": 124}, "percent_of_heat_by_frequency_cm-1": {"0 to 40": 34, "40 to 60": 19, "60 to 80": 10, "80 to 100": 12, "100 to 120": 14, "120 to 140": 5, "140 to 160": 1, "160 to 180": 0, "180 to 200": 2, "over 200": 3}, "percent_of_heat_by_branch": {"1": 23, "2": 28, "3": 44, "4": 1, "5": 1, "6": 3, "7 to 9": 1}, "modes_that_carry_the_most_heat": [{"branch": 3, "at": "q = (1/17, 1/17, 1/17)", "equivalent_wavevectors": 8, "frequency_cm-1": 32, "speed_km_per_s": 5.4, "lifetime_ps": 320, "percent_of_heat": 18.8}, {"branch": 2, "at": "q = (3/17, 1/17, 1/17)", "equivalent_wavevectors": 24, "frequency_cm-1": 34, "speed_km_per_s": 2.9, "lifetime_ps": 86, "percent_of_heat": 3.3}, {"branch": 3, "at": "q = (3/17, 1/17, 1/17)", "equivalent_wavevectors": 24, "frequency_cm-1": 60, "speed_km_per_s": 5.0, "lifetime_ps": 28, "percent_of_heat": 3.2}, {"branch": 3, "at": "q = (2/17, 2/17, 0)", "equivalent_wavevectors": 12, "frequency_cm-1": 52, "speed_km_per_s": 5.2, "lifetime_ps": 46, "percent_of_heat": 3.0}, {"branch": 3, "at": "q = (2/17, 0, 0)", "equivalent_wavevectors": 6, "frequency_cm-1": 36, "speed_km_per_s": 5.1, "lifetime_ps": 62, "percent_of_heat": 2.4}, {"branch": 1, "at": "q = (3/17, 1/17, 1/17)", "equivalent_wavevectors": 24, "frequency_cm-1": 34, "speed_km_per_s": 2.9, "lifetime_ps": 58, "percent_of_heat": 2.2}, {"branch": 3, "at": "q = (5/17, 3/17, 1/17)", "equivalent_wavevectors": 48, "frequency_cm-1": 102, "speed_km_per_s": 4.3, "lifetime_ps": 13, "percent_of_heat": 1.9}, {"branch": 2, "at": "q = (4/17, 2/17, 0)", "equivalent_wavevectors": 24, "frequency_cm-1": 47, "speed_km_per_s": 2.9, "lifetime_ps": 48, "percent_of_heat": 1.6}], "heat_capacity_weighted_anharmonic_linewidth_percent_of_frequency": 1.1, "cubic_forces_at_classical_thermal_displacements_percent_of_harmonic": 17, "four_phonon_percent_of_heat_carrying_phonons_scattering": 7, "tunnelling_percent_of_conductivity": 1}, "ground_state": {"method": "r²SCAN", "program": "dft", "energy_above_hull_meV_per_atom": 0, "magnetic_order": "none"}, "notes_on_the_results": {"notes": ["The conductivity would be 9% higher without four-phonon scattering, and 2% lower in the relaxation-time approximation.", "Our own correction for the longest sound waves, which phono3py's mesh samples poorly, gives 12% of the conductivity.", "By the fitted force constants, the lowest optical mode at Γ is 202 cm⁻¹, with 64% of its kinetic energy on Ga and 34% on Ta; and the lowest mode of the waves that double the cell, at L, is 112 cm⁻¹, moving the atoms mostly across the wavevector, with 76% of its kinetic energy on Ta and 17% on Ni. A mode can be low because its atoms are heavy, so these shares needn't show which atom is held most loosely.", "A separate calculation of its harmonic spectrum, by frozen waves, found no imaginary mode at its own wavevectors."]}, "run_times": {"this_property": ["Drawing of randomly displaced supercells: 1 s on 4 vCPUs (Intel Xeon).", "r²SCAN single point, 78 runs: from 11 s (18 atoms, 18 k-points) to 33 s (30 atoms, 18 k-points) on 4 vCPUs (AMD EPYC), summing to 29 min.", "r²SCAN single point, 4 runs (30 atoms): from 16 s (36 k-points) to 23 s (48 k-points) on 16 vCPUs (AMD EPYC), summing to 78 s.", "r²SCAN DFPT permittivity and Born charges with their ground state (3 atoms, 9×9×9 k-mesh, 13×13×13 k-mesh for the density and further k-points of its own for the field's response): 40 s on 4 vCPUs (AMD EPYC).", "phono3py and FourPhonon, phonon Boltzmann transport with three-phonon scattering and randomly sampled four-phonon processes, after a fit of force constants to given forces (3 atoms, 4,913 three-phonon q-points): 3.2 min on 16 vCPUs (AMD EPYC).", "Together these used 3.2 vCPU-hours."]}}